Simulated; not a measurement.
{"material": "amorphous Si₀.₉La₀.₁O₁.₄₂N₀.₃₅ on GaAs", "family": "amorphous insulators on silicon, germanium and other cubic channels", "design": {"channel": "GaAs", "host": "Si", "guest": "La", "share": 0.1, "nitrogen": 0.2}, "what": "one periodic stack of amorphous Si₀.₉La₀.₁O₁.₄₂N₀.₃₅ and GaAs(001), with two interfaces", "formula": "Ga48La5As40N21O84Si48", "method": "A stack is periodic, with two abrupt interfaces on GaAs(001), and has no native oxide, interlayer, hydrogen or fixed charge. Both of the channel's faces end in Ga. The insulator has just enough extra anions to take the electrons of the faces' cut bonds. The insulator was melted and quenched between the faces by the learned potential PET-MAD, with every mass set to 25 u, under restraints that keep the channel whole, its back bonds free of anions, the anions apart and the film unpolarised. Then r²SCAN relaxed it for up to about eight steps at one k-point, with the channel's inner planes held, and lined up the two sides by the potentials at their atoms. The insulator's edges are medians over 6 cells of the glass alone, which PET-MAD quenched and r²SCAN relaxed. They are from PBE0 with 1/ε∞ of exact exchange, in one snapshot of PET-MAD's zero-point and 300 K vibrations. The channel's edges are HSE06's at r²SCAN's lattice, with the valence edge raised as spin–orbit coupling raises r²SCAN's. The code is our DFT code, but for the channel's lattice and spin–orbit shift and the glass's ε∞, which are VASP's.", "check_against_measurements": {"summary": "This method failed its check, against internal photoemission from one group on 12 channels and photoemission from seven groups on silicon. Between channels, a change in the insulator's conduction edge over the channel's valence edge was 0.68 eV off (root mean square), where 0.5 was allowed and predicting no change gives 0.70. A change of insulator was 0.69 eV off for electrons, against 0.64, and 0.87 for holes, against 0.92. Without silica, both were about twice as far off as predicting no change. Against internal photoemission, the conduction edges of insulators other than silica lay 0.5 eV too low on silicon, on average, and 0.5 eV too high on germanium. Barriers for holes were 0.7 eV too high on average, and Al₂O₃'s and HfO₂'s on silicon 0.9 to 2.3 eV too high. Nine of the alloy channels weren't compared, SiGe among them. The channel's gap, which the barrier for electrons subtracts, is unchecked, as are the density, the permittivity and the bonds.", "properties": {}}, "caveats": ["The potential feels no long-range field, and it sets where the ions near the interface end up, and so the interface's dipole. Melting eight pairs again in r²SCAN moved their mean barriers by up to 0.7 eV, and the standard errors leave that out.", "A stack has a gap if r²SCAN gives it over 0.3 eV at its one k-point. The others are averaged in, and the mean is unsound if they are the majority.", "By our own rule, a cell is partly crystallised if its cations' strongest Bragg peak is over half a perfect crystal's. Glassy ones have 0.15 to 0.4 of it, and some lie between.", "The hybrid's gaps of these glasses can miss those of real films by about 2 eV either way. Silica's is 9.9 eV against a measured 8.9 (Afanas'ev and Stesmans, 2000)."], "this_stack": {"electron_barrier_ev": 3.333, "hole_barrier_ev": 2.403, "r2scan_gap_at_one_k_point_ev": 0.897}, "mean_of_all_stacks": {"electron_barrier_ev": 3.13, "hole_barrier_ev": 2.609, "percent_with_a_gap": 80.0}, "partly_crystallised": false, "strongest_bragg_peak_of_the_cations": 0.205, "mean_atom_of_the_channel_faces": {"bonds_to_insulator_anions": 1.75, "bonds_to_insulator_cations": 0.062, "bonds_along_the_face": 0.0, "share_with_under_four_bonds": 0.312}, "largest_force_left_ev_angstrom": 0.049, "quench_ps": 13.8, "structure_from_learned_potential": {"lattice_angstrom": [[11.336, 0.0, 0.0], [0.0, 11.336, 0.0], [0.0, 0.0, 33.894]], "sites_fractional": [["Ga", 0.9865, 0.9904, 0.4061], ["Ga", 0.2769, 0.3044, 0.4263], ["Ga", 0.0069, 0.4957, 0.411], ["Ga", 0.2636, 0.7871, 0.4176], ["Ga", 0.4938, 0.9998, 0.4196], ["Ga", 0.7275, 0.2639, 0.4167], ["Ga", 0.4483, 0.5396, 0.4276], ["Ga", 0.7569, 0.7495, 0.4189], ["As", 0.1381, 0.3749, 0.3741], ["As", 0.3736, 0.1402, 0.3829], ["As", 0.1314, 0.8829, 0.3715], ["As", 0.3631, 0.6426, 0.3738], ["As", 0.6103, 0.402, 0.3812], ["As", 0.863, 0.1375, 0.3756], ["As", 0.6261, 0.8759, 0.378], ["As", 0.8764, 0.6252, 0.3761], ["Ga", 0.0011, 0.2523, 0.334], ["Ga", 0.2602, 0.0138, 0.3345], ["Ga", 0.0028, 0.7496, 0.3334], ["Ga", 0.2516, 0.5049, 0.3324], ["Ga", 0.5034, 0.2564, 0.3376], ["Ga", 0.7476, 0.0005, 0.3343], ["Ga", 0.5039, 0.7548, 0.3343], ["Ga", 0.7481, 0.4966, 0.335], ["As", 0.125, 0.125, 0.2927], ["As", 0.375, 0.375, 0.2927], ["As", 0.125, 0.625, 0.2927], ["As", 0.375, 0.875, 0.2927], ["As", 0.625, 0.125, 0.2927], ["As", 0.875, 0.375, 0.2927], ["As", 0.625, 0.625, 0.2927], ["As", 0.875, 0.875, 0.2927], ["Ga", 0.0, 0.0, 0.2509], ["Ga", 0.25, 0.25, 0.2509], ["Ga", 0.0, 0.5, 0.2509], ["Ga", 0.25, 0.75, 0.2509], ["Ga", 0.5, 0.0, 0.2509], ["Ga", 0.75, 0.25, 0.2509], ["Ga", 0.5, 0.5, 0.2509], ["Ga", 0.75, 0.75, 0.2509], ["As", 0.125, 0.375, 0.209], ["As", 0.375, 0.125, 0.209], ["As", 0.125, 0.875, 0.209], ["As", 0.375, 0.625, 0.209], ["As", 0.625, 0.375, 0.209], ["As", 0.875, 0.125, 0.209], ["As", 0.625, 0.875, 0.209], ["As", 0.875, 0.625, 0.209], ["Ga", 0.0, 0.25, 0.1672], ["Ga", 0.25, 0.0, 0.1672], ["Ga", 0.0, 0.75, 0.1672], ["Ga", 0.25, 0.5, 0.1672], ["Ga", 0.5, 0.25, 0.1672], ["Ga", 0.75, 0.0, 0.1672], ["Ga", 0.5, 0.75, 0.1672], ["Ga", 0.75, 0.5, 0.1672], ["As", 0.125, 0.125, 0.1254], ["As", 0.375, 0.375, 0.1254], ["As", 0.125, 0.625, 0.1254], ["As", 0.375, 0.875, 0.1254], ["As", 0.625, 0.125, 0.1254], ["As", 0.875, 0.375, 0.1254], ["As", 0.625, 0.625, 0.1254], ["As", 0.875, 0.875, 0.1254], ["Ga", 0.0052, 0.9968, 0.083], ["Ga", 0.2523, 0.2482, 0.0838], ["Ga", 0.9947, 0.5061, 0.0871], ["Ga", 0.2554, 0.746, 0.0854], ["Ga", 0.5023, 0.0006, 0.0802], ["Ga", 0.7468, 0.2444, 0.082], ["Ga", 0.496, 0.4993, 0.0816], ["Ga", 0.7348, 0.7639, 0.0845], ["As", 0.1172, 0.3761, 0.0497], ["As", 0.3684, 0.1227, 0.0371], ["As", 0.1352, 0.8664, 0.0444], ["As", 0.3684, 0.624, 0.0383], ["As", 0.61, 0.3607, 0.0373], ["As", 0.879, 0.12, 0.0401], ["As", 0.6371, 0.8874, 0.0347], ["As", 0.8638, 0.6346, 0.0484], ["Ga", 0.9789, 0.28, 0.0053], ["Ga", 0.2517, 0.9827, 0.9954], ["Ga", 0.0023, 0.7378, 0.0064], ["Ga", 0.2106, 0.5072, 0.0045], ["Ga", 0.503, 0.2171, 0.9897], ["Ga", 0.8459, 0.9816, 0.9854], ["Ga", 0.4625, 0.7953, 0.0071], ["Ga", 0.7733, 0.4734, 0.0152], ["O", 0.0769, 0.1308, 0.5299], ["O", 0.9475, 0.2312, 0.4681], ["N", 0.0956, 0.9269, 0.6419], ["O", 0.667, 0.2264, 0.9014], ["O", 0.3104, 0.7922, 0.8145], ["Si", 0.122, 0.0071, 0.5483], ["O", 0.1737, 0.2823, 0.466], ["N", 0.9617, 0.868, 0.9759], ["O", 0.7734, 0.6999, 0.5338], ["N", 0.5142, 0.9018, 0.7063], ["O", 0.5581, 0.0536, 0.4655], ["O", 0.1658, 0.6694, 0.5352], ["Si", 0.2017, 0.5953, 0.7414], ["Si", 0.6213, 0.5345, 0.863], ["O", 0.4273, 0.2551, 0.9423], ["O", 0.6476, 0.0593, 0.5419], ["Si", 0.3545, 0.3794, 0.6028], ["O", 0.9696, 0.4679, 0.9121], ["O", 0.0356, 0.3499, 0.5287], ["O", 0.5716, 0.1208, 0.7606], ["O", 0.7098, 0.6626, 0.4616], ["O", 0.6445, 0.7036, 0.7116], ["Si", 0.112, 0.1595, 0.9297], ["O", 0.2306, 0.2291, 0.9104], ["Si", 0.863, 0.7999, 0.549], ["O", 0.0018, 0.3267, 0.7734], ["N", 0.3912, 0.029, 0.8144], ["N", 0.8921, 0.4107, 0.9859], ["N", 0.3611, 0.9709, 0.6436], ["Si", 0.8823, 0.4286, 0.6684], ["O", 0.7653, 0.2772, 0.8317], ["O", 0.3347, 0.8824, 0.8937], ["O", 0.5675, 0.6191, 0.5295], ["O", 0.4172, 0.2497, 0.6011], ["O", 0.8712, 0.8631, 0.4316], ["Si", 0.2643, 0.4813, 0.6683], ["Si", 0.4913, 0.2872, 0.5576], ["N", 0.8851, 0.8783, 0.6443], ["O", 0.9141, 0.634, 0.8614], ["O", 0.1914, 0.3581, 0.668], ["O", 0.3023, 0.5444, 0.7095], ["O", 0.72, 0.7097, 0.6212], ["Si", 0.2312, 0.9418, 0.6212], ["Si", 0.9787, 0.9643, 0.6763], ["Si", 0.6475, 0.2735, 0.8559], ["N", 0.3666, 0.8755, 0.9718], ["O", 0.6286, 0.9915, 0.817], ["La", 0.4023, 0.0625, 0.895], ["Si", 0.9797, 0.45, 0.7534], ["O", 0.1541, 0.9048, 0.5164], ["O", 0.3983, 0.8753, 0.4414], ["O", 0.1811, 0.942, 0.7779], ["O", 0.0991, 0.5036, 0.7332], ["Si", 0.6475, 0.9951, 0.4969], ["O", 0.7549, 0.1318, 0.6116], ["O", 0.259, 0.586, 0.7849], ["O", 0.643, 0.9196, 0.639], ["N", 0.5951, 0.8445, 0.4975], ["O", 0.8095, 0.1511, 0.756], ["Si", 0.3849, 0.8838, 0.6824], ["Si", 0.1479, 0.8747, 0.7343], ["O", 0.1604, 0.7903, 0.9378], ["O", 0.3863, 0.4057, 0.4447], ["Si", 0.0667, 0.8991, 0.9411], ["O", 0.6679, 0.6031, 0.8241], ["Si", 0.7572, 0.8503, 0.6218], ["O", 0.5966, 0.1066, 0.9644], ["O", 0.6158, 0.7854, 0.781], ["O", 0.1544, 0.7279, 0.7363], ["Si", 0.7572, 0.5724, 0.6086], ["Si", 0.7069, 0.7378, 0.8146], ["N", 0.1557, 0.0246, 0.9489], ["Si", 0.0006, 0.2275, 0.5562], ["O", 0.3507, 0.6651, 0.9299], ["N", 0.0342, 0.239, 0.6029], ["O", 0.8519, 0.5348, 0.578], ["O", 0.2274, 0.5931, 0.6384], ["N", 0.7191, 0.9387, 0.7251], ["O", 0.8152, 0.3022, 0.6622], ["N", 0.0014, 0.4548, 0.6403], ["O", 0.6199, 0.5283, 0.5998], ["N", 0.6722, 0.1205, 0.6862], ["O", 0.347, 0.4378, 0.8994], ["O", 0.0182, 0.0035, 0.4583], ["Si", 0.5279, 0.0848, 0.8047], ["O", 0.0001, 0.9649, 0.5716], ["Si", 0.2129, 0.7758, 0.5087], ["Si", 0.4547, 0.7967, 0.4792], ["La", 0.4348, 0.0363, 0.5779], ["O", 0.0742, 0.5848, 0.9807], ["O", 0.3586, 0.8038, 0.5146], ["La", 0.5657, 0.5906, 0.6711], ["O", 0.9435, 0.5457, 0.7876], ["O", 0.6175, 0.0035, 0.8951], ["O", 0.5824, 0.4007, 0.8558], ["O", 0.914, 0.0936, 0.6704], ["N", 0.024, 0.9323, 0.7206], ["Si", 0.2255, 0.6759, 0.8205], ["Si", 0.3206, 0.6961, 0.624], ["O", 0.2477, 0.7993, 0.6041], ["O", 0.9637, 0.7539, 0.5813], ["O", 0.0165, 0.1369, 0.8933], ["N", 0.4372, 0.4305, 0.5627], ["Si", 0.6235, 0.8269, 0.7355], ["O", 0.696, 0.8137, 0.8552], ["Si", 0.8674, 0.5673, 0.8997], ["N", 0.8311, 0.0253, 0.8554], ["Si", 0.6613, 0.7033, 0.5044], ["O", 0.5022, 0.6002, 0.8778], ["O", 0.4264, 0.6452, 0.5954], ["Si", 0.3679, 0.5776, 0.8922], ["O", 0.6318, 0.2755, 0.5664], ["O", 0.7759, 0.8841, 0.575], ["Si", 0.6993, 0.09, 0.7376], ["O", 0.0603, 0.2459, 0.9615], ["O", 0.0081, 0.4561, 0.4618], ["Si", 0.0482, 0.3286, 0.4804], ["Si", 0.0955, 0.3439, 0.6294], ["Si", 0.994, 0.8768, 0.6094], ["O", 0.8878, 0.4512, 0.716], ["O", 0.279, 0.8924, 0.7138], ["Si", 0.7018, 0.958, 0.8563], ["La", 0.9213, 0.1785, 0.8079], ["Si", 0.9114, 0.0321, 0.896], ["O", 0.3951, 0.7399, 0.6634], ["N", 0.8511, 0.2006, 0.5406], ["Si", 0.9495, 0.6587, 0.8159], ["N", 0.2357, 0.0223, 0.5792], ["O", 0.4699, 0.665, 0.4616], ["O", 0.1952, 0.7399, 0.4623], ["N", 0.8192, 0.0558, 0.9366], ["O", 0.9945, 0.9148, 0.9003], ["Si", 0.9629, 0.5132, 0.9586], ["O", 0.9211, 0.8437, 0.5085], ["N", 0.7916, 0.0312, 0.4828], ["Si", 0.7936, 0.1629, 0.658], ["O", 0.26, 0.402, 0.9683], ["O", 0.3912, 0.4429, 0.646], ["O", 0.4412, 0.1878, 0.5301], ["Si", 0.3044, 0.8028, 0.9323], ["O", 0.7249, 0.2554, 0.4694], ["Si", 0.9025, 0.935, 0.4731], ["Si", 0.3009, 0.9264, 0.8015], ["Si", 0.6812, 0.1038, 0.9261], ["O", 0.0857, 0.7086, 0.8184], ["Si", 0.7272, 0.166, 0.5663], ["Si", 0.8311, 0.1806, 0.4906], ["Si", 0.313, 0.3366, 0.9313], ["La", 0.0525, 0.5446, 0.5713], ["O", 0.5368, 0.1892, 0.8386], ["O", 0.2674, 0.6168, 0.8608], ["O", 0.7724, 0.52, 0.6537], ["O", 0.2129, 0.3938, 0.5967], ["O", 0.8748, 0.6254, 0.9446], ["O", 0.7303, 0.532, 0.8942], ["Si", 0.5122, 0.5593, 0.5685], ["O", 0.8445, 0.7452, 0.8], ["Si", 0.6312, 0.975, 0.6838]]}, "structure_after_r2scan": {"lattice_angstrom": [[11.336, 0.0, 0.0], [0.0, 11.336, 0.0], [0.0, 0.0, 33.894]], "sites_fractional": [["Ga", 0.9856, 0.9883, 0.406], ["Ga", 0.2758, 0.2977, 0.426], ["Ga", 0.008, 0.4935, 0.4117], ["Ga", 0.2619, 0.7798, 0.4165], ["Ga", 0.4911, 0.9927, 0.4192], ["Ga", 0.7275, 0.2602, 0.4172], ["Ga", 0.4515, 0.5298, 0.426], ["Ga", 0.7558, 0.743, 0.4181], ["As", 0.1377, 0.373, 0.3738], ["As", 0.3728, 0.1358, 0.3829], ["As", 0.1311, 0.8816, 0.3715], ["As", 0.3629, 0.6375, 0.3732], ["As", 0.6106, 0.3993, 0.3814], ["As", 0.8617, 0.1346, 0.3756], ["As", 0.6247, 0.8715, 0.3779], ["As", 0.8776, 0.6213, 0.3757], ["Ga", 0.0, 0.2512, 0.3342], ["Ga", 0.2595, 0.0123, 0.3345], ["Ga", 0.0022, 0.7489, 0.3336], ["Ga", 0.2504, 0.5033, 0.3323], ["Ga", 0.5017, 0.2539, 0.3377], ["Ga", 0.7456, 0.9976, 0.3344], ["Ga", 0.5019, 0.7522, 0.3343], ["Ga", 0.7476, 0.4952, 0.3349], ["As", 0.125, 0.125, 0.2927], ["As", 0.375, 0.375, 0.2927], ["As", 0.125, 0.625, 0.2927], ["As", 0.375, 0.875, 0.2927], ["As", 0.625, 0.125, 0.2927], ["As", 0.875, 0.375, 0.2927], ["As", 0.625, 0.625, 0.2927], ["As", 0.875, 0.875, 0.2927], ["Ga", 0.0, 0.0, 0.2509], ["Ga", 0.25, 0.25, 0.2509], ["Ga", 0.0, 0.5, 0.2509], ["Ga", 0.25, 0.75, 0.2509], ["Ga", 0.5, 0.0, 0.2509], ["Ga", 0.75, 0.25, 0.2509], ["Ga", 0.5, 0.5, 0.2509], ["Ga", 0.75, 0.75, 0.2509], ["As", 0.125, 0.375, 0.209], ["As", 0.375, 0.125, 0.209], ["As", 0.125, 0.875, 0.209], ["As", 0.375, 0.625, 0.209], ["As", 0.625, 0.375, 0.209], ["As", 0.875, 0.125, 0.209], ["As", 0.625, 0.875, 0.209], ["As", 0.875, 0.625, 0.209], ["Ga", 0.0, 0.25, 0.1672], ["Ga", 0.25, 0.0, 0.1672], ["Ga", 0.0, 0.75, 0.1672], ["Ga", 0.25, 0.5, 0.1672], ["Ga", 0.5, 0.25, 0.1672], ["Ga", 0.75, 0.0, 0.1672], ["Ga", 0.5, 0.75, 0.1672], ["Ga", 0.75, 0.5, 0.1672], ["As", 0.125, 0.125, 0.1254], ["As", 0.375, 0.375, 0.1254], ["As", 0.125, 0.625, 0.1254], ["As", 0.375, 0.875, 0.1254], ["As", 0.625, 0.125, 0.1254], ["As", 0.875, 0.375, 0.1254], ["As", 0.625, 0.625, 0.1254], ["As", 0.875, 0.875, 0.1254], ["Ga", 0.006, 0.9954, 0.083], ["Ga", 0.2549, 0.2464, 0.0836], ["Ga", 0.9963, 0.5042, 0.0869], ["Ga", 0.2576, 0.7441, 0.0852], ["Ga", 0.5039, 0.9993, 0.0802], ["Ga", 0.7482, 0.2438, 0.0818], ["Ga", 0.4974, 0.4976, 0.0817], ["Ga", 0.7368, 0.7627, 0.0842], ["As", 0.118, 0.373, 0.0499], ["As", 0.373, 0.122, 0.0371], ["As", 0.1373, 0.8656, 0.0445], ["As", 0.3697, 0.62, 0.0384], ["As", 0.6118, 0.3594, 0.0374], ["As", 0.8799, 0.1178, 0.04], ["As", 0.6406, 0.8878, 0.0347], ["As", 0.8683, 0.6345, 0.048], ["Ga", 0.9806, 0.2767, 0.0051], ["Ga", 0.2573, 0.9815, 0.9961], ["Ga", 0.0077, 0.7352, 0.0054], ["Ga", 0.2133, 0.5009, 0.0041], ["Ga", 0.5134, 0.2124, 0.9896], ["Ga", 0.8494, 0.9815, 0.9845], ["Ga", 0.4667, 0.7921, 0.0087], ["Ga", 0.775, 0.4732, 0.0155], ["O", 0.0744, 0.1161, 0.5282], ["O", 0.943, 0.2208, 0.4663], ["N", 0.0938, 0.9166, 0.6401], ["O", 0.6689, 0.2252, 0.8997], ["O", 0.3102, 0.7795, 0.8154], ["Si", 0.1183, 0.9912, 0.5459], ["O", 0.1697, 0.2741, 0.4646], ["N", 0.9632, 0.8661, 0.976], ["O", 0.7692, 0.6873, 0.5329], ["N", 0.5102, 0.8876, 0.7044], ["O", 0.5542, 0.0448, 0.4651], ["O", 0.1633, 0.654, 0.5332], ["Si", 0.2047, 0.582, 0.7402], ["Si", 0.6222, 0.5301, 0.8622], ["O", 0.4385, 0.2473, 0.9421], ["O", 0.6466, 0.047, 0.5406], ["Si", 0.3517, 0.3664, 0.6004], ["O", 0.9682, 0.4579, 0.9119], ["O", 0.0324, 0.3353, 0.5276], ["O", 0.5665, 0.1112, 0.7588], ["O", 0.7097, 0.6538, 0.4602], ["O", 0.6364, 0.6887, 0.7127], ["Si", 0.1193, 0.1594, 0.931], ["O", 0.2395, 0.2265, 0.9124], ["Si", 0.8595, 0.7871, 0.5476], ["O", 0.0019, 0.3205, 0.7727], ["N", 0.3999, 0.0121, 0.815], ["N", 0.8938, 0.408, 0.987], ["N", 0.3637, 0.9532, 0.6391], ["Si", 0.8808, 0.4137, 0.6662], ["O", 0.7623, 0.2668, 0.8286], ["O", 0.3374, 0.8811, 0.8955], ["O", 0.5646, 0.6068, 0.5275], ["O", 0.414, 0.2363, 0.5988], ["O", 0.8713, 0.8561, 0.4296], ["Si", 0.2623, 0.4665, 0.6667], ["Si", 0.4901, 0.2746, 0.5557], ["N", 0.8853, 0.8617, 0.643], ["O", 0.9138, 0.6207, 0.8597], ["O", 0.1888, 0.3437, 0.6666], ["O", 0.3039, 0.529, 0.7081], ["O", 0.72, 0.695, 0.6211], ["Si", 0.2298, 0.9263, 0.6188], ["Si", 0.9777, 0.9489, 0.6749], ["Si", 0.6465, 0.2684, 0.8537], ["N", 0.3697, 0.8708, 0.9739], ["O", 0.6422, 0.9962, 0.8162], ["La", 0.4103, 0.0587, 0.8927], ["Si", 0.9786, 0.4417, 0.7512], ["O", 0.1482, 0.8883, 0.514], ["O", 0.3955, 0.8675, 0.4402], ["O", 0.1947, 0.9294, 0.7739], ["O", 0.0999, 0.4929, 0.7319], ["Si", 0.6453, 0.9845, 0.4955], ["O", 0.7535, 0.1172, 0.61], ["O", 0.2618, 0.5721, 0.7841], ["O", 0.6425, 0.9046, 0.6379], ["N", 0.5916, 0.8341, 0.4964], ["O", 0.801, 0.1491, 0.7514], ["Si", 0.3854, 0.8668, 0.6782], ["Si", 0.1508, 0.8609, 0.7313], ["O", 0.1645, 0.7898, 0.9407], ["O", 0.3857, 0.3983, 0.4437], ["Si", 0.0712, 0.8992, 0.9423], ["O", 0.6683, 0.6015, 0.8239], ["Si", 0.7564, 0.8348, 0.621], ["O", 0.6125, 0.1068, 0.9651], ["O", 0.6147, 0.7841, 0.7809], ["O", 0.1589, 0.7153, 0.7367], ["Si", 0.751, 0.5581, 0.6074], ["Si", 0.708, 0.7357, 0.8138], ["N", 0.1577, 0.0248, 0.9514], ["Si", 0.9992, 0.2121, 0.5551], ["O", 0.3517, 0.6626, 0.9299], ["N", 0.0349, 0.2227, 0.6017], ["O", 0.845, 0.5205, 0.5766], ["O", 0.2248, 0.5791, 0.6379], ["N", 0.713, 0.9296, 0.7237], ["O", 0.8165, 0.2858, 0.6614], ["N", 0.9988, 0.4405, 0.638], ["O", 0.612, 0.5199, 0.5988], ["N", 0.6651, 0.1089, 0.6834], ["O", 0.3526, 0.435, 0.9024], ["O", 0.0167, 0.9945, 0.4582], ["Si", 0.5313, 0.077, 0.8036], ["O", 0.9965, 0.9507, 0.5696], ["Si", 0.2092, 0.7603, 0.5065], ["Si", 0.4523, 0.7869, 0.4774], ["La", 0.4301, 0.0218, 0.573], ["O", 0.0778, 0.5768, 0.9794], ["O", 0.3545, 0.7909, 0.5124], ["La", 0.5627, 0.5686, 0.6725], ["O", 0.9389, 0.5391, 0.7845], ["O", 0.6283, 0.0017, 0.8949], ["O", 0.5835, 0.3968, 0.8534], ["O", 0.9076, 0.0759, 0.6701], ["N", 0.0245, 0.9181, 0.7193], ["Si", 0.2263, 0.6617, 0.8197], ["Si", 0.3172, 0.6802, 0.6218], ["O", 0.2397, 0.7826, 0.6036], ["O", 0.9614, 0.7405, 0.5795], ["O", 0.0267, 0.1372, 0.8942], ["N", 0.4355, 0.4168, 0.5606], ["Si", 0.6195, 0.8163, 0.7341], ["O", 0.6998, 0.8132, 0.8543], ["Si", 0.8681, 0.5581, 0.8987], ["N", 0.8421, 0.022, 0.8552], ["Si", 0.6583, 0.6921, 0.503], ["O", 0.5045, 0.5955, 0.8784], ["O", 0.4153, 0.6318, 0.5905], ["Si", 0.3699, 0.5736, 0.8925], ["O", 0.6302, 0.2627, 0.5654], ["O", 0.7731, 0.8701, 0.5743], ["Si", 0.6926, 0.0813, 0.7344], ["O", 0.0703, 0.2501, 0.9624], ["O", 0.0012, 0.4457, 0.4615], ["Si", 0.0436, 0.3174, 0.4793], ["Si", 0.0939, 0.3302, 0.6275], ["Si", 0.9928, 0.8635, 0.6077], ["O", 0.888, 0.4393, 0.7138], ["O", 0.2741, 0.8755, 0.7071], ["Si", 0.7116, 0.9568, 0.8556], ["La", 0.9162, 0.1669, 0.8023], ["Si", 0.9221, 0.0329, 0.8956], ["O", 0.3975, 0.7225, 0.6603], ["N", 0.8493, 0.1872, 0.5395], ["Si", 0.9488, 0.6484, 0.8141], ["N", 0.2328, 0.0036, 0.5763], ["O", 0.4704, 0.6567, 0.4594], ["O", 0.1923, 0.7242, 0.46], ["N", 0.8294, 0.0597, 0.936], ["O", 0.0044, 0.9153, 0.9007], ["Si", 0.9642, 0.5069, 0.958], ["O", 0.914, 0.8315, 0.5066], ["N", 0.7884, 0.021, 0.4809], ["Si", 0.7907, 0.1478, 0.6562], ["O", 0.2818, 0.3905, 0.9732], ["O", 0.3886, 0.4294, 0.6437], ["O", 0.4412, 0.177, 0.5273], ["Si", 0.308, 0.8006, 0.9338], ["O", 0.7206, 0.2464, 0.4695], ["Si", 0.9002, 0.9251, 0.4716], ["Si", 0.3085, 0.9119, 0.8001], ["Si", 0.6905, 0.1049, 0.925], ["O", 0.0865, 0.6939, 0.8177], ["Si", 0.7253, 0.1532, 0.5651], ["Si", 0.8279, 0.1696, 0.4895], ["Si", 0.3241, 0.3308, 0.9334], ["La", 0.0454, 0.53, 0.569], ["O", 0.5344, 0.1832, 0.8376], ["O", 0.2682, 0.6035, 0.8604], ["O", 0.7667, 0.5012, 0.6521], ["O", 0.21, 0.3814, 0.5949], ["O", 0.8772, 0.6191, 0.9435], ["O", 0.73, 0.5246, 0.894], ["Si", 0.5071, 0.5471, 0.5661], ["O", 0.8461, 0.7402, 0.7996], ["Si", 0.6262, 0.9626, 0.6817]]}, "definitions": "The barrier for holes is the channel's valence edge less the insulator's, and that for electrons is the insulator's conduction edge less the channel's. By our own rule, the glass's valence edge passes over one filled level for every 20 anions, which in oxides usually puts it 0.2 to 0.7 eV under the highest, and with nitrogen can put it further. Its conduction edge passes over up to as many empty levels that are spread over fewer than ten atoms.", "run_times": ["r²SCAN and HSE06 on the channel's crystal in our DFT code (8 atoms): 46 s on 16 vCPUs (Intel Xeon).", "melt, quench and vibrations of the glass with PET-MAD, 6 runs (111 atoms): 949 to 2,438 s each on 4 vCPUs (AMD EPYC, Intel Xeon).", "r²SCAN relaxation of the glass in our DFT code, 6 runs (111 atoms): 104 to 341 s each on 16 vCPUs (AMD EPYC, Intel Xeon).", "levels of the glass in our DFT code, once with HSE06 and twice with dielectric-dependent PBE0, 6 runs (111 atoms): 205 to 1,278 s each on 16 vCPUs (AMD EPYC, Intel Xeon).", "melt and quench of the insulator on the channel with PET-MAD, 10 runs (246 atoms): 539 to 1,378 s each on 16 vCPUs (AMD EPYC, Intel Xeon).", "r²SCAN relaxation of the stack in our DFT code, 10 runs (246 atoms): 223 to 538 s each on 16 vCPUs (AMD EPYC, Intel Xeon)."]}